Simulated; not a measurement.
{"formula": "BaCa(BO3)F", "space_group": "Cm", "property": "surface energy and band edges", "of": {"face": "(1 1 1)", "terminations": ["half a plane of Ba, with half a plane of F at 0.11 Å and O at 0.22 Å beneath it as cut", "half a plane of F, with half a plane of Ba at 0.11 Å and O at 0.22 Å beneath it as cut"]}, "method": {"name": "r²SCAN on a slab, with HSE06 for the band edges that are marked so", "program": "dft", "known_error": "We haven't tested such a face's values against measurement."}, "notes": ["The cut isn't flat, but goes round some atoms.", "The cut breaks 11.1 Ba–O (2.76 to 3.00 Å), 3.7 Ca–F (2.20 to 2.22 Å), 3.7 Ca–O (2.36 to 2.48 Å) and 2.5 Ba–F (2.72 to 3.20 Å) bonds per nm², for the two new faces together.", "The slab's two sides differ, so its energy and stress are their means, and any pair of numbers is in the order of the terminations.", "The slab is bare and stoichiometric. A learned potential (PET-OMat) chose its cut and starting positions, from which r²SCAN relaxed it, with its middle held. A reconstruction may have been missed.", "The remaining notes are on the crystal's structure and ground state.", "The gap in r²SCAN is typically 20 to 30% too narrow, by our tests."], "caution": "Some of these results are doubtful; see the notes after them.", "structure": {"cell": {"a": 8.765, "b": 15.895, "c": 4.416, "beta": 90.7}, "sites": [["Ba", "2a", 0, 0, 0], ["Ba", "4b", 0.0787, 0.3493, 0.9376], ["Ca", "2a", 0.3355, 0, 0.4915], ["Ca", "4b", 0.4087, 0.3056, 0.438], ["B", "2a", 0.7094, 0, 0.4642], ["B", "4b", 0.2192, 0.1629, 0.4529], ["O", "2a", 0.5911, 0, 0.6681], ["O", "4b", 0.1203, 0.0951, 0.4675], ["O", "4b", 0.1611, 0.244, 0.4469], ["O", "4b", 0.2696, 0.4252, 0.3634], ["O", "4b", 0.3756, 0.1508, 0.445], ["F", "2a", 0.3102, 0, 0.9904], ["F", "4b", 0.4001, 0.3069, 0.9365]], "relaxed_in": "r²SCAN", "starting_structure": "a calculated one from the Alexandria database", "slab": {"atoms": 210, "thickness_A": 19.0, "surface_cell": {"a": 9.08, "b": 17.8, "gamma": 91.8}}}, "values": {"mean_surface_energy_J_per_m2": 0.71, "ionisation_energy_eV": null, "electron_affinity_eV": null, "mean_tensile_surface_stress_averaged_over_directions_N_per_m": 0.1, "outer_atoms_move_out_from_slab_middle_A": [{"Ba": 0.01}, {"F": -0.27}]}, "ground_state": {"method": "r²SCAN", "program": "dft", "energy_above_hull_meV_per_atom": 7, "magnetic_order": "none"}, "notes_on_the_results": {"notes": ["Once relaxed, the slab seems to have an electric field inside, which tilts its levels from one face to the other. So its levels are unreliable, and aren't given as values.", "Relaxing moves O atoms by up to 1.8 Å, so the values are of a face that has rearranged, and may no longer end as it was cut.", "Another cut of this face, which the learned potential puts about as low or lower, wasn't calculated to the end or failed a check."]}, "run_times": {"this_property": ["The learned potential PET-OMat, first guess at the structure, which DFT may not use (21 atoms): 11 s on 4 vCPUs (AMD EPYC).", "The learned potential PET-OMat, screening and relaxations of candidate slabs, 5 runs (at most 128 atoms): from 3.7 min (1 face) to 19 min (12 faces) on 16 vCPUs, summing to 38 min.", "r²SCAN single point, 26 runs: from 21 s (42 atoms, 36 k-points) to 21 min (210 atoms, 24 k-points, cell with vacuum) on 16 vCPUs, summing to 1.8 h.", "r²SCAN single point, 5 runs: from 33 s to 53 s (both of those: 21 atoms, 60 k-points) on 4 vCPUs (Intel Xeon), summing to 3.5 min.", "r²SCAN relaxation in a fixed cell, 4 runs (cell with vacuum): from 34 s (42 atoms, 8 k-points, 8 steps) to 5.2 min (210 atoms, 2 k-points, 8 steps) on 16 vCPUs, summing to 8.2 min.", "r²SCAN single point with band energies, 2 runs (cell with vacuum): 2.2 min (63 atoms, 15 k-points, bands at 35 k-points) and 16 min (210 atoms, 6 k-points, bands at 14 k-points) on 16 vCPUs (Intel Xeon).", "r²SCAN single point with band energies, 2 runs (21 atoms, bands at 1 k-point): 17 s (20 k-points) and 20 s (32 k-points) on 4 vCPUs (Intel Xeon).", "HSE06 single point with band energies (21 atoms, 20 k-points, bands at 1 k-point): 31 s on 16 vCPUs (Intel Xeon).", "HSE06 single point, 2 runs (cell with vacuum): 71 s (42 atoms, 6 k-points) and 2.6 min (126 atoms, 2 k-points) on 16 vCPUs.", "Together these used 48 vCPU-hours.", "These runs were for 8 cuts of its faces together."]}}